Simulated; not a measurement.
{"formula": "VBr2", "space_group": "R-3m", "property": "electric field gradients and quadrupole couplings", "method": {"name": "r²SCAN+U+rVV10 (U = 1 eV on V)", "program": "dft", "known_error": "In our tests on 74 crystals, none a known magnet or with a U, 83 quadrupole couplings lay typically 10% from the measured ones, but small ones can be far off, and in four salts with nearly degenerate d orbitals Fe's Mössbauer splittings were mostly 1.6 to 3 times too large."}, "notes": ["The gradients are for atoms at rest. Vzz is the tensor's principal value of largest size. A coupling is the size of eQVzz/h, for the isotope's tabulated quadrupole moment Q (Stone, IAEA, INDC(NDS)-0833, 2021).", "The gradients are those of the magnetic state, whose order, uneven filling of the orbitals or slight distortion can give a site a gradient or an asymmetry that the structure's symmetry forbids. Where it makes a site's atoms differ, the largest is given. An NQR line leaves out the hyperfine field of that order, which would split it.", "The remaining notes are on the crystal's structure and ground state.", "A non-collinear magnetic order, of which none was calculated, may be lower.", "In our tests on five chlorides and bromides, the gap in r²SCAN with a U was up to 1.5 eV too narrow.", "r²SCAN+U+rVV10 can choose the wrong magnetic order, or give one to a crystal that really has none."], "caution": "The crystal's structure or ground state is in some doubt; see the notes after the results.", "values": {"sites": {"V": {"Vzz_1e21_V_per_m2": -0.123, "asymmetry": 0.25, "isotope": "51V", "quadrupole_coupling_size_MHz": 0.155, "highest_NQR_line_MHz": 0.033}, "Br": {"Vzz_1e21_V_per_m2": -2.8, "asymmetry": 0.33, "Vzz_axis": "at 60° to its shortest bond (to V)", "isotope": "79Br", "quadrupole_coupling_size_MHz": 20.9, "highest_NQR_line_MHz": 10.6}}}, "structure": {"cell": {"a": 3.772, "c": 18.752}, "sites": [["V", "3a", 0, 0, 0], ["Br", "6c", 0, 0, 0.2531]], "relaxed_in": "r²SCAN+U+rVV10 (U = 1 eV on V)", "starting_structure": "a guess, made by putting other elements into another crystal's structure, and relaxing or resizing it with learned potentials"}, "ground_state": {"method": "r²SCAN+U+rVV10", "program": "dft", "energy_above_hull_meV_per_atom": 0, "magnetic_order": "antiferromagnetic"}, "notes_on_the_results": {"notes": ["By Löwdin's projections, Br's p orbital along the axis of Vzz holds 1.84 electrons, and the two across it 1.81 each on average. These counts move charge from anions to cations, so they compare only between sites with like neighbours, and to about 0.03 electron. In our tests an imbalance of under 0.2 electron followed the gradient poorly.", "The remaining notes are on the crystal's structure and ground state.", "In its magnetic order, a distortion strains the crystal by up to 0.4% and shifts atoms by up to 0.03 Å, which is averaged out in the structure that is given."]}, "run_times": {"this_property": ["r²SCAN+U+rVV10 single point with electric field gradients (12 atoms, 128 k-points, spin-polarised): 26 s on 16 vCPUs (Intel Xeon).", "r²SCAN+U+rVV10 single point (12 atoms, 128 k-points, spin-polarised): 27 s on 16 vCPUs (Intel Xeon).", "Together these used 14 vCPU-minutes."]}}